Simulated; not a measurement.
{"formula": "Cs2HgCdBr6", "space_group": "P2_1/c", "property": "relaxed structure and formation energy", "method": {"name": "r²SCAN+rVV10", "program": "dft"}, "notes": ["The values with spin–orbit coupling rest on a further run, with no atom moved. All the others leave it out.", "The hull is built from a list of measured and predicted phases of these elements, in the same method. Most of those were relaxed by a learned potential and then loosely by DFT, which in a few left the potential's cell as it was.", "A label such as Br1 counts that element's sites, in the structure's order.", "The formation energy is relative to bcc Cs, solid Hg, hcp Cd and solid Br₂.", "Our list of phases has no other structure of this formula, so none was compared."], "caution": "Some of these results are doubtful; see the notes after them.", "structure": {"cell": {"a": 7.812, "b": 7.74, "c": 13.624, "beta": 124.83}, "sites": [["Cs", "4e", 0.2496, 0.0067, 0.7504], ["Hg", "2a", 0, 0, 0], ["Cd", "2d", 0.5, 0, 0.5], ["Br", "4e", 0.2133, 0.2339, 0.4928], ["Br", "4e", 0.2702, 0.7321, 0.4933], ["Br", "4e", 0.2712, -0.0011, 0.2575]], "relaxed_in": "r²SCAN+rVV10", "before_relaxation": {"source": "a calculated one from the Alexandria database", "space_group": "P2_1/c", "cell": {"a": 8.204, "b": 7.856, "c": 14.085, "beta": 124.64}, "sites": [["Cs", "4e", 0.2561, 0.0145, 0.7523], ["Hg", "2a", 0, 0, 0], ["Cd", "2d", 0.5, 0, 0.5], ["Br", "4e", 0.1769, 0.2415, 0.4812], ["Br", "4e", 0.2721, 0.735, 0.482], ["Br", "4e", 0.3031, 0.0043, 0.2664]]}}, "values": {"formation_energy_eV_per_atom": -1.321, "energy_above_hull_meV_per_atom": 21, "cohesive_energy_eV_per_atom": 2.57, "band_gap_eV": 0.64, "gap_is_direct": true, "least_direct_gap_eV": 0.64, "density_g_per_cm3": 5.2, "volume_Å3_per_atom": 33.81, "magnetic_order": "none", "formation_energy_with_spin_orbit_eV_per_atom": -1.316, "band_gap_with_spin_orbit_eV": 0.6, "least_direct_gap_with_spin_orbit_eV": 0.6, "dimensions_of_bonding": 3, "is_polar": false, "nearest_neighbours_Å": {"Hg–Br": 2.69, "Cd–Br": 2.71, "Cs–Br": 3.71}, "neighbours": {"Cs": "12 Br at 3.71 to 4.19 Å [CsBr₁₂ cuboctahedron]", "Hg": "6 Br (2 at 2.69, 2 at 2.81 and 2 at 2.88 Å) [HgBr₆ octahedron]", "Cd": "6 Br (4 at 2.71 and 2 at 2.84 Å) [CdBr₆ octahedron]", "Br1": "1 Hg at 2.69 Å, 1 Cd at 2.84 Å (Hg–Br–Cd 169°) and 4 Cs at 3.72 to 4.19 Å", "Br2": "1 Cd at 2.71 Å, 1 Hg at 2.81 Å (Cd–Br–Hg 169°) and 4 Cs at 3.71 to 4.18 Å", "Br3": "1 Cd at 2.71 Å, 1 Hg at 2.88 Å (Cd–Br–Hg 176°) and 4 Cs at 3.81 to 4.01 Å"}, "lowest_mixture_of_other_formulas": [{"formula": "CsCdBr3", "space_group": "P6_3/mmc", "share_of_atoms": 0.5, "formation_energy_eV_per_atom": -1.498, "structure_is_from": "the Materials Project"}, {"formula": "CsHgBr3", "space_group": "C2/c", "share_of_atoms": 0.5, "formation_energy_eV_per_atom": -1.186, "structure_is_from": "the Materials Project"}], "energy_above_that_mixture_meV_per_atom": 21}, "notes_on_the_results": {"notes": ["DFT reaches this structure both by itself and after a learned potential has taken the relaxation's first steps. No distortion of lower symmetry was looked for, except any that an order of spins or orbitals brings, so the crystal may be unstable against one.", "With a gap as narrow as this crystal's, r²SCAN+rVV10 can put the wrong valley lowest, as it does in Ge.", "Through its 6 Br, Hg shares corners with 6 Cd. Through its 6 Br, Cd shares corners with 6 Hg. That count leaves out Cs.", "No moments survive from a start with parallel spins.", "The band gap is direct, at Γ.", "At its size, the gap in r²SCAN+rVV10 is typically 20 to 40% too narrow, by our tests, and can be under half the real one."], "on_the_method": {"known_error": "On compounds with a large volume per atom in our tests, it missed measured formation enthalpies by 0.06 eV per atom and volumes by 1.7% on average. Its competing phases and elements may have used any of our builds. Put on one zero, their energies agreed within 0.13 meV per atom in nine of ten, but about one magnetic run in fifty ended in another state."}}, "run_times": {"relaxation_and_ground_state": ["The learned potential PET-MAD, first guess at the structure, which DFT may not use (20 atoms): 12 s on 4 vCPUs (AMD EPYC).", "r²SCAN+rVV10 single point, 4 runs (20 atoms): from 10 s (18 k-points, spin-polarised) to 23 s (64 k-points) on 16 vCPUs (Intel Xeon), summing to 66 s.", "r²SCAN+rVV10 single point (20 atoms, 24 k-points): 22 s on 4 vCPUs (Intel Xeon).", "r²SCAN+rVV10 relaxation, 5 runs (20 atoms): from 7 s (18 k-points, 2 steps) to 38 s (36 k-points, 11 steps) on 16 vCPUs (Intel Xeon), summing to 97 s.", "r²SCAN+rVV10 single point with band energies, 2 runs (20 atoms, 36 k-points): 32 s (bands at 40 k-points) and 33 s (bands at 96 k-points) on 16 vCPUs (Intel Xeon).", "r²SCAN+rVV10+SOC single point with band energies (20 atoms, 24 k-points, bands at 12 k-points): 46 s on 16 vCPUs (Intel Xeon).", "Together these used 75 vCPU-minutes."]}}